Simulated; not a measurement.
{"formula": "AgCuGa2Se4", "space_group": "I-4", "property": "point defect", "of": {"defect": "interstitial Se"}, "method": {"name": "HSE06 supercell at one k-point, with the atoms held where r²SCAN left them after a search in PBEsol, and corrected for its size", "program": "VASP 6.6.1, with our DFT code for the band gap and the permittivities, and pydefect 0.10.1 for the correction"}, "notes": ["Charges from +2 to −2 were calculated, in a supercell of 48 atoms whose images lie 10.7 Å apart. There, at one mean-value k-point, away from Γ, VASP relaxed 16 defect structures with PBEsol, and then, with r²SCAN, the best at each charge that the defect held. A relaxation stops, often at its first step in the second functional, once it is predicted to gain under 4 meV more in the first or 8 meV in the second, and that gain is counted. One that runs out of steps may have up to 50 meV left. The size correction (after Kumagai and Oba) uses a static permittivity of 11.4 to 11.9 by axis.", "Each charge's spin was chosen at a k-point that splits degenerate levels, and in PBEsol unless another came close there, so a higher one may be the true one. Only its likeliest places were calculated, so a lower one may have been missed. Only the nearest neighbours are listed, so longer bonds may be left out.", "The remaining notes are on the crystal's structure and ground state.", "r²SCAN puts Cu's and Ag's filled d levels too high, so such a compound's gap is typically 0.6 to 1.1 eV too narrow, and can close."], "caution": "Some of these results are doubtful; see the notes after them.", "structure": {"cell": {"a": 5.785, "c": 11.144}, "sites": [["Ag", "2a", 0, 0, 0], ["Cu", "2c", 0, 0.5, 0.25], ["Ga", "2b", 0, 0, 0.5], ["Ga", "2d", 0, 0.5, 0.75], ["Se", "8g", 0.2352, 0.2361, 0.3682]], "relaxed_in": "r²SCAN", "starting_structure": "a calculated one from the Materials Project"}, "values": {"host_band_gap_eV": 1.31, "stable_charges": [1, 0], "transition_levels": [{"charges": "+1/0", "above_valence_band_eV": 0.06, "below_conduction_band_eV": 1.25}]}, "ground_state": {"method": "r²SCAN", "program": "our DFT code", "energy_above_hull_meV_per_atom": 11, "magnetic_order": "none"}, "notes_on_the_results": {"notes": ["VASP then ran HSE06 on three of the defect's structures and on the perfect cell, with the atoms held. Those are the states that were stable in r²SCAN or might become so, and the hybrid hasn't tested any other charge. The valence-band top is the perfect cell's highest level, moved by r²SCAN's step from its k-point to the true top, and the gap of 1.3 eV is HSE06's by our DFT code.", "As the Fermi level rises through the gap, the defect's charge goes from +1 to 0. (+1/0) lies 0.06 eV above the valence-band top and 1.25 eV below the conduction-band bottom. No negative state was found to be stable in the gap.", "Counting from the valence-band top, the study from r²SCAN's energies, in the same gap, has (+1/0) at 0.27 eV.", "At a charge of 0, it has 1 Ga at 2.30 Å, 1 Se at 2.37 Å and 1 Ag at 2.97 Å, and one Se atom has moved 1.0 Å away from it. At a charge of +1, with one unpaired electron and 70% of the atoms' spin on three Se and one Ag, it has 1 Ga at 2.34 Å, 1 Se at 2.38 Å and 1 Ag at 2.76 Å, and one Se atom has moved 1.0 Å away from it.", "The level (+1/0) lies so near the valence-band top that the charge +1 may not be stable."], "on_the_method": {"known_error": "This sort of defect wasn't checked systematically, but donors' levels deeper than 0.1 eV were 0.3 eV from measured ones on average, and anion vacancies' 0.5 eV."}}, "run_times": {"this_property": ["Our DFT code, r²SCAN single point (8 atoms, 4×4×4 k-mesh): 13 s on 4 vCPUs (Intel Xeon).", "Our DFT code, HSE06 single point with band energies (8 atoms, 75 k-points, bands at 1 k-point): 63 s on 16 vCPUs (Intel Xeon).", "Our DFT code, r²SCAN single point with band energies (8 atoms, 5×5×5 k-mesh, bands at 4 k-points): 13 s on 4 vCPUs (Intel Xeon).", "Our DFT code, r²SCAN DFPT Γ-point phonons, permittivity and Born charges with their ground state (8 atoms, 200 k-points, further k-points of its own for the field's response): 2.5 min on 16 vCPUs (AMD EPYC).", "pydefect, finite-size charge corrections, 17 runs: 2 to 3 s each on 4 vCPUs, summing to 35 s.", "Its runs, timed or not, include those on the perfect crystal, and the semilocal search for the defect's structures."]}}